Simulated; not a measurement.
{"step": "Si3H8* → SiH3SiH2* + SiH3*", "covered_by": "N(CH3)2*, 5 in the cell, or 3.7 a nm²", "face": "C54-TiSi₂(111)", "about": "Part of a network of reactions for the thermal atomic layer deposition of TiSi2 on itself. The slab was cut from the crystal at rev-vdW-DF2's lattice (a = 4.805, b = 8.267, c = 8.541 Å), and is 6.9 Å thick, with its lowest 42% of atoms held and Si outermost. In rev-vdW-DF2 it had the lowest surface energy of 26 endings of 9 low-index faces that aren't polar, each in its smallest cell, at chemical potentials midway between those of the film's equilibria with its two neighbouring solids. In rev-vdW-DF2's tests of this slab with Cl, CO and an adatom, a finer k-mesh than the energies' moved an energy of adsorption by up to 0.01 eV (1.1%), a wider cell (where the site was the same) by 0.006 eV (0.5%), and more held layers by 0.04 eV (3.5%), where the percentages are of those energies' mean size. The film is taken to be this form of the crystal, though it may grow in another, or be amorphous.", "method": "Plane-wave PAW DFT in our DFT code. rev-vdW-DF2 made the structures and vibrations, from starts that learned potentials proposed, and r²SCAN+rVV10, optB88-vdW and RPBE are single points on those structures. optB88-vdW is close kin to rev-vdW-DF2, so their agreement shows little. RPBE has no dispersion, so it binds large fragments too weakly, to the slab and to each other. A star marks what is adsorbed. Energies are electronic, with no zero-point energy unless they say so. PET-MAD ran with D3 dispersion. The slab is Ti24Si48, with its lowest 30 atoms held, in a cell of 1.36 nm² by 27.5 Å, with a dipole correction. Its k-mesh is 2×2 shifted for structures and 3×3 for energies, which are extrapolated from a Gaussian smearing of 0.2 eV. Each energy had a search for lower electronic states. rev-vdW-DF2's also tested for a magnet, and the other methods have spin only where it found one. In a bond or a structure the slab's atoms are marked (s) and the layer's (l), and z is from the slab's highest atom under the layer alone. Atoms count as bonded within 1.22 times the sum of their covalent radii plus 0.1 Å, and hollows of different stacking aren't told apart. Wavenumbers are with the slab held still, so by the reduced mass the stretch of a bond to one of its atoms is too low, by up to about half where that atom is much the lighter. The layer is held still too, so the stretch of a heavy atom's bond to one of its light atoms can be several times too low. The layer's copies are spectators, and whatever the equation names is added to them. Every structure has that same count, which stay whole on the slab but are arranged anew, and its energy is taken against the layer alone, as its own search arranged it, which needn't be the lowest way. What is added can squeeze the spectators into the rest of a small cell, which can cost more than on a wide face at this coverage. Only a metal atom that is added, bare or in a complex, may bond to spectators, and not if one of its ligands is their like. Any other bond to one counts as another species, and so as another step. Whether such a layer would form, or last at a process's temperature, isn't tested here. Each reactant and product is at its lowest found, in a cell of its own with the whole layer. But Si3H8* was sought by landing the free molecule, so a lower form may lie behind a barrier. A path may pass through such a form, and the values still count from the given one.", "the_layer_alone_in_rev-vdW-DF2": {"copies_by_their_bonds": {"N to 1 Si and 1 Ti": 3, "N to 1 Si": 2}}, "search": "The learned potential PET-MAD began 18 scans and 40 guesses with the bonds half made, tried tops in 96 further arrangements of the spectators, and refined the lowest. DFT tried 2 of its lowest paths, and a lower one may exist. Moves between sites, of the spectators too, are taken to be faster than the step.", "known_errors": ["Against 15 barriers of small molecules on Ru, Rh, Ir and NiAl, derived from measurements (three are those of functionals that match molecular beams, one of them RPBE), the mean absolute error was 0.41 eV (46% of the mean size) in rev-vdW-DF2, 0.50 (55%) in r²SCAN+rVV10, 0.35 (39%) in optB88-vdW and 0.16 (18%) in RPBE. On average rev-vdW-DF2 put the 7 from the gas 0.56 eV (77%) too low, the 5 splittings on the surface 0.29 eV (31%) too low and the 3 recombinations 0.28 eV (22%) too high. In rev-vdW-DF2, 29 differences between them of over 0.2 eV (0.87 on average) were 58% off, and 86% had the right sign. So rev-vdW-DF2 missed our pass mark (0.2 eV and 25%, with differences under 50% off and 85% right in sign). RPBE met it. Trends between faces are barely tested. No measured case had a halogen, a precursor or a large ligand, or was on Mo or a silicide.", "That check is of clean faces. Among spectators only two values were checked, water's binding among O on Ru and CO's barrier to burning among O on Rh (with 0.44 of a layer, against the measured 0.5), and the mean absolute error was 0.18 eV (20% of the mean size) in rev-vdW-DF2, 0.33 (37%) in r²SCAN+rVV10, 0.18 (21%) in optB88-vdW and 0.27 (30%) in RPBE. These are too few for a pass.", "A lower arrangement may exist. A fragment that is no step's reactant has seldom had such a start.", "Of 161 random states and tops on covered faces, a search twice as long from another seed found one lower by over 0.1 eV for 29 (18%), by 1.12 eV at most, and only a higher one for 25. It found one for 1 of the 2 that had none.", "In 14 random cases with no spin in the narrower cells, VASP's r²SCAN+rVV10 gave the saddles' heights over their two ends within 0.008 eV of this program's on average (1.0% of their mean size), and 0.04 eV at worst."], "outcome": "The top is a saddle that was converged on DFT's forces, with a negative curvature along its mode. DFT relaxations from its two sides gave the structures before and after it. Those could stop at 0.05 eV/Å, so either may be a shelf and no true minimum.", "top_above_the_reactants_eV": {"covered": {"r²SCAN+rVV10": 1.4, "optB88-vdW": 1.37, "RPBE": 2.24}, "clean": {"rev-vdW-DF2": 0.29, "r²SCAN+rVV10": 0.34, "optB88-vdW": 0.31, "RPBE": 0.31}}, "top_above_the_free_molecule_eV": {"covered": {"r²SCAN+rVV10": 0.99, "optB88-vdW": 0.78, "RPBE": 2.49, "signs": "agree"}, "clean": {"rev-vdW-DF2": -0.51, "r²SCAN+rVV10": -0.48, "optB88-vdW": -0.39, "RPBE": 0.73}}, "top_above_the_products_eV": {"covered": {"r²SCAN+rVV10": 1.48, "optB88-vdW": 1.25, "RPBE": 1.08}, "clean": {"rev-vdW-DF2": 0.59, "r²SCAN+rVV10": 0.66, "optB88-vdW": 0.63, "RPBE": 0.79}}, "reaction_energy_eV": {"covered": {"rev-vdW-DF2": -0.04, "r²SCAN+rVV10": -0.08, "optB88-vdW": 0.12, "RPBE": 1.17, "range": "1.25 eV, 355% of their mean size (0.20 eV without RPBE)", "signs": "differ"}, "clean": {"rev-vdW-DF2": -0.29, "r²SCAN+rVV10": -0.32, "optB88-vdW": -0.32, "RPBE": -0.48}}, "rise_of_the_top_from_the_clean_face_eV": {"r²SCAN+rVV10": 1.48, "optB88-vdW": 1.18, "RPBE": 1.76, "signs": "agree"}, "rates": {"about": "By transition-state theory, at kT/h over the highest in free energy of the top and the two sides, with no tunnelling, diffusion or count of equivalent paths. Where two fragments meet, a constant is per site, and is to be multiplied by both coverages. The adsorbate's atoms vibrate harmonically on a rigid slab, with imaginary modes and those under 50 cm⁻¹ raised to that, which understates the entropy of what is loosely bound. They leave out the layer's own vibrations and the entropy of its arrangements.", "°C": [200, 300, 400], "forward": {"rev-vdW-DF2_zero_point_change_to_the_top_eV": 0.0, "rev-vdW-DF2_prefactor_over_the_top_at_300_°C_per_s": "8.4e+09", "log10_rate_constant_per_s": {"rev-vdW-DF2": [-3.8, -1.5, 0.2], "r²SCAN+rVV10": [-5.0, -2.4, -0.6], "optB88-vdW": [-4.6, -2.1, -0.4], "RPBE": [-13.9, -9.8, -6.9], "range": [10.1, 8.3, 7.1], "range_without_RPBE": [1.2, 0.9, 0.8]}}, "backward": {"rev-vdW-DF2_zero_point_change_to_the_top_eV": 0.02, "rev-vdW-DF2_prefactor_over_the_top_at_300_°C_per_s": "1.8e+12", "log10_rate_constant_per_s": {"rev-vdW-DF2": [-2.2, 0.3, 2.1], "r²SCAN+rVV10": [-3.7, -0.9, 1.0], "optB88-vdW": [-1.3, 1.1, 2.8], "RPBE": [0.5, 2.6, 4.0], "range": [4.2, 3.5, 3.0], "range_without_RPBE": [2.4, 2.0, 1.8]}}, "from_the_gas": {"about": "Of an ideal gas that is trapped at every collision, and then either leaves or takes this step, on 15 sites a nm². It assumes a free way to where the path begins, which may be a ready hole in the layer, so the real chance may be orders of magnitude lower.", "collisions_per_site_and_s_at_10_Pa": [8400.0, 7600.0, 7000.0], "log10_chance_per_collision_if_the_way_in_is_free": {"rev-vdW-DF2": [-16.4, -14.6, -13.4], "r²SCAN+rVV10": [-17.7, -15.7, -14.3], "optB88-vdW": [-15.4, -13.8, -12.7], "RPBE": [-33.6, -28.9, -25.5], "range": [18.2, 15.1, 12.8], "range_without_RPBE": [2.3, 1.9, 1.6]}}}, "in_rev-vdW-DF2": {"apart": {"Si3H8*": "it lies clear of the slab", "SiH3SiH2*": "Si to 1 Si and 1 Ti; H to 1 Ti", "SiH3*": "Si to 1 Si and 1 Ti; H to 1 Ti"}, "along_the_path": {"before": {"eV_against_the_top_on_the_structures_mesh": -0.31, "parting_Si5–Si8_Å": 2.61, "bonded": "Si to 2 Si and 1 Ti; H to 1 Ti (×2); Si to 1 Si and 1 Ti"}, "top": {"eV_against_the_top_on_the_structures_mesh": 0.0, "parting_Si5–Si8_Å": 2.97, "bonded": "Si to 2 Si and 1 Ti; H to 1 Ti (×2); Si to 1 Si and 1 Ti"}, "after": {"eV_against_the_top_on_the_structures_mesh": -0.15, "parting_Si5–Si8_Å": 3.32, "bonded": "Si to 1 Si and 1 Ti (×2); H to 1 Ti (×2)"}}, "at_the_top": {"bonds_to_the_slab_Å": {"Si5–Si(s)": [2.4, 2.82], "Si5–Ti(s)": [2.73], "H7–Ti(s)": [1.92], "Si8–Si(s)": [2.37], "Si8–Ti(s)": [2.72], "H11–Ti(s)": [1.93]}, "own_bonds_Å": {"Si1–H2": 1.5, "Si1–H3": 1.49, "Si1–H4": 1.5, "Si1–Si5": 2.36, "Si5–H6": 1.51, "Si5–H7": 1.59, "Si8–H9": 1.5, "Si8–H10": 1.49, "Si8–H11": 1.56}, "bader_charge_e": -0.49, "bader_charges_e": {"Si1": 1.88, "Si5": 1.12, "Si8": 1.67}, "work_function_eV": {"the_layer_alone": 3.29, "with_it": 3.66}, "wavenumbers_cm-1": "109i 94 105 114 145 184 240 245 293 323 399 408 451 468 484 618 651 711 745 832 893 909 918 1228 1235 1531 1713 2042 2104 2119 2122 2156 2173", "to_the_nearest_spectators_Å": ["H9–H(l) 2.26", "Si8–H(l) 2.75", "Si1–H(l) 2.90"], "structure_Å": "Si1 0.00 0.00 3.17; H2 -0.57 1.21 3.85; H3 1.42 0.30 2.82; H4 -0.02 -1.12 4.18; Si5 -1.41 -0.32 1.30; H6 -2.70 -0.57 2.03; H7 -1.11 -1.74 0.65; Si8 -3.44 1.84 1.15; H9 -4.23 1.16 2.22; H10 -2.37 2.64 1.83; H11 -4.46 2.92 0.67; Ti(s) -1.48 -1.40 -1.20; Si(s) -2.73 0.86 -0.89; Si(s) -0.22 0.97 -0.33; Ti(s) -4.65 2.49 -1.20; H(l) -5.42 -0.69 2.72; H(l) -4.61 3.60 2.92; H(l) 1.13 -2.39 1.99"}}, "notes": ["Si3H8* is bound differently on the clean face (Si to 1 Si and 1 Ti; H to 1 Si and 1 Ti; H to 1 Ti), so the two faces' values are of unlike states.", "In RPBE the reactant lies above the free molecule at this structure, so barriers and rates from that state mean little there."], "doubts": ["The barrier to getting through the layer from the gas has no estimate here, and may be what limits this step.", "Some of these results are doubtful; see the notes after them."], "notes_on_the_results": {"doubts": ["In rev-vdW-DF2 1 of 5 starts of Si3H8* didn't stay as they were. The lowest of those became SiH3SiH2SiH2* + H*, 0.80 eV above the given state, which may be short-lived.", "On PET-MAD 9 of 56 starts of Si3H8* broke up, so it may split where it reaches the slab, as most of those starts put it in a ready hole in the layer. Its state is only the lowest that stayed whole.", "In rev-vdW-DF2 2 of 5 starts of Si3H8* on the clean face didn't stay as they were. The lowest of those became SiH3SiHSiH3* + H*, 0.03 eV above the given state, which may be short-lived.", "On PET-MAD 20 of 112 starts of Si3H8* on the clean face broke up, so it may split as it lands. Its state is only the lowest that stayed whole."]}, "run_times": ["a search for a fragment's layers with the learned potential PET-MAD (180 atoms): 5,243 s on 16 vCPUs (AMD EPYC).", "anneals by molecular dynamics, and relaxations with a learned potential, and not DFT (117 atoms): 127 s on one shared H100.", "relaxations with a learned potential, and not DFT (117 atoms): 2 s on one shared H100.", "rev-vdW-DF2 relaxation of a slab in our DFT code, 5 runs (117 atoms): 136 to 513 s each on 16 vCPUs (AMD EPYC, Intel Xeon).", "rev-vdW-DF2 single point on a slab in our DFT code, with a search for lower electronic states, 4 runs (117 to 128 atoms): 24 to 672 s each on 16 vCPUs (AMD EPYC, Intel Xeon).", "a search for a fragment's poses with the learned potential PET-MAD (83 atoms): 1,193 s on 16 vCPUs (AMD EPYC).", "a search for a step's saddles with the learned potential PET-MAD, 2 runs (83 to 128 atoms): 1,374 to 3,956 s each on 16 vCPUs (AMD EPYC, Intel Xeon).", "a search for a fragment's poses among spectators with the learned potential PET-MAD (128 atoms): 1,227 s on 16 vCPUs (AMD EPYC).", "rev-vdW-DF2 search for a saddle and its ends in our DFT code, with the learned potential PET-MAD choosing the steps (128 atoms): 1,700 s on 16 vCPUs (Intel Xeon).", "r²SCAN+rVV10 single point on a slab in our DFT code, with a search for lower electronic states, 2 runs (117 to 128 atoms): 122 to 289 s each on 16 vCPUs (AMD EPYC, Intel Xeon).", "optB88-vdW single point on a slab in our DFT code, with a search for lower electronic states, 2 runs (117 to 128 atoms): 74 to 151 s each on 16 vCPUs (AMD EPYC, Intel Xeon).", "RPBE single point on a slab in our DFT code, with a search for lower electronic states, 2 runs (117 to 128 atoms): 56 to 59 s each on 16 vCPUs (Intel Xeon).", "rev-vdW-DF2 force constants of an adsorbate by finite differences in our DFT code, 2 runs (128 atoms): 436 to 931 s each on 16 vCPUs (AMD EPYC, Intel Xeon)."]}